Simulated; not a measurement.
{"material": "amorphous SiO₂/largely crystalline HfO₂ with an oxide layer of 75% Lu and 25% Zr", "family": "dipole layers between amorphous silica and largely crystalline hafnia", "design": {"dopant": "Lu", "codopant": "Zr", "share": 25}, "added_cations_1e14_per_cm2": {"Lu": 5.44, "Zr": 1.81}, "method": "Learned potentials made this structure. NEP89 quenched the two films, and PET-MAD relaxed them, and then, with every mass set to 25 u, melted the middle of the stack at 5000 K, held it at 3200 K for 4.5 ps, cooled it to 1400 K in 9 ps and then to 100 K, and relaxed it. r²SCAN at 500 eV (PAW, Γ point, dipole correction) then relaxed it for up to 12 steps, towards 0.12 eV/Å. Atoms tagged 0 stayed where the potentials put them, and those tagged 2 moved as one body. The undoped stacks' and crystalline oxides' values were calculated beforehand in the DFT code, with the same PAW files. A threshold shift is the vacuum step of a blank, which is the same stack with a layer of HfO₂, less this stack's.", "check_against_measurements": "This method missed its check: for six elements, differences between mean shifts were 0.32 V off, where 0.25 was allowed and predicting no change gives 0.44. That supports a large change's direction, and not its size. The other quantities are unchecked. No measured shift was compared for Lu. No measured shift was compared for Zr.", "limits": "There is no silicon channel, gate metal or fixed charge, and the layer was put at the interface by hand. The potentials have no explicit long-range electrostatics. PET-MAD's energies favour large dipoles more than r²SCAN's do, so it probably exaggerates differences between layers. The slab's free faces can set its gap. The melt's height is fixed by an assumed volume for each oxide, which the added thickness mostly repeats.", "note": "This is one small glass. Its step scatters from glass to glass by 0.6 to 1.2 V, depending on the layer, so only the mean of many is a prediction. A state's shares are as the DFT code divides it among the atoms, and another division would give other shares.", "zero_of_the_shifts": "The blank only adds HfO₂ to HfO₂, which should shift nothing, yet its vacuum step lies 0.26 ± 0.05 V from that of the stack with no layer, for an unknown cause. So the zero of these shifts is unsure by about that much, and those from the blank were mostly more negative than the measured ones. This layer's mean shift is negative from the blank and positive from the stack with no layer, so the calculation doesn't show which way it moves a threshold.", "threshold_shift_of_all_cells_V": {"mean": -0.255, "standard_error": 0.071, "cells": 127, "mean_from_the_stack_with_no_layer": 0.009}, "r2SCAN": {"vacuum_step_hafnia_less_silica_eV": -1.439, "slab_gap_eV": 3.899, "highest_filled_state_shares": {"O": 0.94, "Si": 0.04, "Hf": 0.0, "Lu": 0.02, "Zr": 0.0}, "lowest_empty_state_shares": {"O": 0.4, "Si": 0.0, "Hf": 0.51, "Lu": 0.04, "Zr": 0.05}, "threshold_shift_V": 0.705, "largest_force_left_eV_per_angstrom": 0.04, "dopants": {"Lu": {"effective_coordination_number": 5.18, "oxygen_bond_angstrom": 2.2, "share_of_its_oxygens_on_Si": 0.25, "share_of_its_oxygens_on_Hf": 0.71}, "Zr": {"effective_coordination_number": 5.74, "oxygen_bond_angstrom": 2.102, "share_of_its_oxygens_on_Si": 0.08, "share_of_its_oxygens_on_Hf": 0.75}}, "Si_O_Si_bridges": 43, "oxygens_on_one_Si": 10, "O_O_bonds": 0}, "structure_from_the_learned_potentials": {"cell_angstrom": [10.5, 10.5, 29.0], "elements": "O O Si O O O O O O O Si O O O Si Si O O Si Si O O Si Si O O Si O Si Si O Si Si Si Si Si O Si Si O Si O Si O O O O O Si O O O O O O Si O O O O O O O Si O O Si O O O O O O Hf Hf Hf O O O Hf O O O O O Hf O O O Hf Hf Hf O O O Hf O O O O O Hf O O O O O O O Hf O O O O Hf O Hf O O Hf Hf O O O Hf O O O O O Hf O Hf Hf Hf Hf O Hf O O O Hf O Hf Lu O O O O O O Zr Lu O Lu Lu Lu O O O O Zr O O Lu", "tags": "101000101101001011110110100000111000111111111010111100001000001000010111221122212111221111121222212112122121221211111212211122222221111211122221111111111111111111111", "positions_angstrom": [[8.446, 8.733, 10.023], [10.096, 2.97, 6.047], [1.214, 9.485, 11.103], [10.276, 7.886, 8.17], [8.275, 9.634, 7.527], [0.673, 5.413, 7.289], [8.1, 4.089, 10.472], [6.567, 9.819, 5.382], [1.086, 6.229, 9.698], [4.195, 3.613, 15.156], [7.968, 6.648, 6.396], [5.526, 6.657, 14.878], [10.433, 0.871, 7.592], [6.603, 4.826, 8.388], [4.668, 10.302, 13.501], [10.237, 1.318, 6.037], [6.64, 1.737, 11.382], [5.104, 1.35, 13.845], [8.202, 1.408, 11.685], [1.436, 4.976, 10.689], [8.426, 7.992, 5.54], [3.995, 2.179, 11.147], [5.447, 2.849, 11.5], [3.906, 7.888, 7.946], [10.456, 8.583, 11.708], [9.047, 0.356, 5.413], [1.273, 0.52, 8.423], [5.052, 3.951, 6.567], [8.095, 9.594, 5.914], [8.754, 8.41, 8.479], [5.601, 3.654, 12.943], [4.127, 8.512, 11.133], [3.215, 2.638, 9.769], [2.573, 0.771, 5.883], [4.541, 2.48, 7.017], [5.128, 10.182, 6.047], [2.502, 8.588, 11.334], [5.417, 2.852, 14.368], [8.828, 8.837, 11.573], [8.437, 10.332, 12.097], [6.815, 4.96, 9.99], [5.573, 9.436, 14.526], [1.778, 0.538, 13.542], [2.665, 4.141, 10.01], [1.553, 5.584, 12.149], [2.347, 10.496, 7.318], [5.54, 4.095, 10.511], [4.578, 6.407, 7.797], [9.428, 3.342, 10.012], [0.195, 3.911, 10.802], [6.971, 6.311, 10.788], [8.686, 2.185, 13.007], [7.896, 7.128, 7.965], [5.435, 1.147, 6.729], [3.135, 2.264, 6.221], [9.962, 4.317, 7.009], [9.155, 1.774, 10.415], [4.354, 2.448, 8.624], [2.32, 7.533, 7.707], [6.473, 6.124, 6.039], [8.878, 5.3, 6.286], [1.109, 0.936, 5.202], [4.232, 8.457, 9.475], [0.96, 6.769, 8.183], [9.624, 3.639, 8.456], [4.681, 8.892, 6.932], [5.628, 5.337, 7.19], [1.936, 1.741, 9.282], [3.78, 10.468, 5.123], [4.746, 7.307, 11.951], [1.283, 0.313, 12.013], [0.94, 9.903, 9.564], [5.659, 5.658, 21.866], [6.914, 2.156, 23.448], [0.229, 2.317, 19.752], [5.783, 2.259, 19.766], [8.382, 5.66, 22.053], [5.66, 2.156, 21.865], [5.622, 0.407, 23.822], [3.281, 7.557, 18.566], [5.62, 7.412, 23.822], [0.598, 0.015, 14.554], [6.01, 6.576, 17.523], [4.43, 9.194, 17.925], [0.367, 3.908, 23.814], [9.498, 7.408, 22.341], [3.099, 10.166, 13.899], [9.809, 7.406, 20.239], [6.712, 3.973, 19.29], [8.692, 3.334, 14.541], [2.02, 3.404, 15.236], [6.916, 9.154, 23.448], [9.86, 1.923, 18.01], [3.134, 2.159, 22.062], [5.662, 9.153, 21.864], [9.496, 3.908, 22.34], [0.368, 0.407, 23.815], [2.422, 9.157, 19.564], [8.384, 9.157, 22.054], [4.314, 3.742, 20.262], [1.267, 10.275, 17.756], [4.246, 7.411, 22.352], [6.799, 3.037, 15.206], [8.063, 7.406, 23.871], [2.808, 3.908, 23.874], [4.515, 7.496, 20.18], [5.62, 3.91, 23.823], [4.019, 5.495, 18.547], [8.061, 3.908, 23.866], [1.659, 9.157, 23.447], [9.526, 3.919, 20.229], [0.366, 7.408, 23.815], [4.453, 0.307, 20.168], [1.398, 4.144, 19.469], [5.784, 5.714, 19.647], [8.786, 5.085, 13.763], [3.129, 0.347, 18.481], [0.41, 5.652, 21.858], [7.014, 7.353, 19.8], [1.66, 5.656, 23.446], [6.915, 5.658, 23.447], [1.378, 6.965, 18.672], [2.147, 1.792, 19.47], [10.46, 2.872, 15.418], [9.497, 0.409, 22.342], [3.132, 9.16, 22.062], [2.808, 0.408, 23.877], [3.132, 5.66, 22.06], [0.407, 2.156, 21.86], [8.063, 0.406, 23.869], [4.248, 0.409, 22.353], [9.934, 0.361, 20.139], [5.937, 8.252, 16.082], [0.416, 9.086, 19.618], [5.87, 9.216, 19.649], [4.248, 3.91, 22.35], [3.032, 7.174, 16.544], [3.059, 3.547, 18.569], [9.563, 8.943, 18.161], [0.409, 9.153, 21.86], [8.38, 2.157, 22.053], [1.661, 2.157, 23.446], [2.806, 7.408, 23.875], [0.032, 5.605, 19.624], [9.204, 9.181, 14.693], [0.12, 7.602, 15.103], [2.401, 4.624, 16.905], [6.9, 9.197, 17.862], [2.219, 2.037, 16.77], [7.849, 7.995, 15.805], [2.087, 2.095, 13.754], [1.052, 6.419, 16.475], [4.476, 5.518, 16.306], [4.51, 2.051, 18.194], [0.003, 6.271, 13.335], [8.446, 0.226, 18.178], [8.199, 7.351, 17.96], [8.961, 0.278, 16.066], [1.14, 5.222, 14.838], [4.77, 9.862, 11.917], [6.952, 0.578, 19.665], [0.369, 1.02, 16.415], [9.843, 5.84, 17.694], [8.302, 7.897, 12.796], [6.441, 6.562, 12.8]]}, "structure_after_r2SCAN": {"cell_angstrom": [10.5, 10.5, 29.0], "elements": "O O Si O O O O O O O Si O O O Si Si O O Si Si O O Si Si O O Si O Si Si O Si Si Si Si Si O Si Si O Si O Si O O O O O Si O O O O O O Si O O O O O O O Si O O Si O O O O O O Hf Hf Hf O O O Hf O O O O O Hf O O O Hf Hf Hf O O O Hf O O O O O Hf O O O O O O O Hf O O O O Hf O Hf O O Hf Hf O O O Hf O O O O O Hf O Hf Hf Hf Hf O Hf O O O Hf O Hf Lu O O O O O O Zr Lu O Lu Lu Lu O O O O Zr O O Lu", "tags": "101000101101001011110110100000111000111111111010111100001000001000010111221122212111221111121222212112122121221211111212211122222221111211122221111111111111111111111", "positions_angstrom": [[8.353, 8.781, 9.984], [10.096, 2.97, 6.047], [1.142, 9.395, 11.038], [10.276, 7.886, 8.17], [8.275, 9.634, 7.527], [0.673, 5.413, 7.289], [8.068, 4.056, 10.46], [6.567, 9.819, 5.382], [1.031, 6.219, 9.696], [3.85, 3.639, 14.988], [7.968, 6.648, 6.396], [5.202, 6.661, 14.733], [10.433, 0.871, 7.592], [6.603, 4.826, 8.388], [4.413, 10.334, 13.455], [10.237, 1.318, 6.037], [6.533, 1.7, 11.303], [4.832, 1.382, 13.791], [8.095, 1.414, 11.644], [1.384, 4.973, 10.689], [8.426, 7.992, 5.54], [3.916, 2.196, 11.128], [5.375, 2.841, 11.453], [3.906, 7.888, 7.946], [10.348, 8.515, 11.612], [9.047, 0.356, 5.413], [1.273, 0.52, 8.423], [5.052, 3.951, 6.567], [8.095, 9.594, 5.914], [8.754, 8.41, 8.479], [5.497, 3.642, 12.901], [4.035, 8.497, 11.105], [3.177, 2.657, 9.74], [2.573, 0.771, 5.883], [4.541, 2.48, 7.017], [5.128, 10.182, 6.047], [2.406, 8.474, 11.287], [5.133, 2.878, 14.312], [8.737, 8.864, 11.524], [8.357, 10.345, 12.09], [6.798, 4.947, 9.983], [5.359, 9.489, 14.453], [1.519, 0.496, 13.476], [2.619, 4.158, 9.996], [1.435, 5.6, 12.146], [2.347, 10.496, 7.318], [5.506, 4.104, 10.492], [4.578, 6.407, 7.797], [9.4, 3.316, 10.0], [0.156, 3.886, 10.811], [6.97, 6.297, 10.776], [8.459, 2.246, 12.966], [7.896, 7.128, 7.965], [5.435, 1.147, 6.729], [3.135, 2.264, 6.221], [9.962, 4.317, 7.009], [9.105, 1.754, 10.412], [4.354, 2.448, 8.624], [2.32, 7.533, 7.707], [6.473, 6.124, 6.039], [8.878, 5.3, 6.286], [1.109, 0.936, 5.202], [4.192, 8.484, 9.458], [0.96, 6.769, 8.183], [9.624, 3.639, 8.456], [4.681, 8.892, 6.932], [5.628, 5.337, 7.19], [1.904, 1.756, 9.266], [3.78, 10.468, 5.123], [4.725, 7.322, 11.896], [1.159, 0.229, 11.926], [0.93, 9.865, 9.51], [5.175, 5.594, 21.644], [6.43, 2.092, 23.226], [-0.178, 2.269, 19.549], [5.33, 2.224, 19.556], [7.898, 5.596, 21.831], [5.176, 2.093, 21.644], [5.138, 0.343, 23.601], [2.841, 7.543, 18.369], [5.136, 7.349, 23.6], [0.286, -0.009, 14.422], [5.624, 6.529, 17.365], [4.039, 9.158, 17.749], [-0.117, 3.845, 23.592], [9.014, 7.344, 22.119], [2.856, 10.175, 13.912], [9.31, 7.34, 19.991], [6.269, 3.936, 19.132], [8.329, 3.433, 14.454], [1.63, 3.441, 15.032], [6.432, 9.091, 23.226], [9.432, 1.913, 17.824], [2.65, 2.095, 21.84], [5.178, 9.089, 21.642], [9.012, 3.844, 22.118], [-0.116, 0.344, 23.593], [1.981, 9.145, 19.345], [7.9, 9.093, 21.832], [3.84, 3.681, 20.04], [0.874, 10.267, 17.509], [3.762, 7.347, 22.13], [6.479, 3.072, 15.207], [7.579, 7.342, 23.649], [2.324, 3.844, 23.652], [4.04, 7.432, 19.985], [5.136, 3.847, 23.601], [3.594, 5.458, 18.325], [7.577, 3.844, 23.644], [1.175, 9.093, 23.226], [9.094, 3.862, 20.016], [-0.118, 7.344, 23.593], [3.999, 0.27, 19.964], [0.964, 4.087, 19.228], [5.336, 5.677, 19.444], [8.36, 5.176, 13.616], [2.715, 0.322, 18.254], [-0.074, 5.588, 21.636], [6.545, 7.33, 19.645], [1.176, 5.592, 23.224], [6.431, 5.594, 23.226], [0.944, 6.939, 18.523], [1.73, 1.751, 19.25], [10.081, 2.911, 15.27], [9.013, 0.345, 22.12], [2.648, 9.097, 21.84], [2.323, 0.345, 23.655], [2.648, 5.596, 21.838], [-0.078, 2.092, 21.638], [7.579, 0.343, 23.647], [3.764, 0.345, 22.131], [9.485, 0.294, 19.909], [5.622, 8.231, 15.955], [-0.014, 9.013, 19.403], [5.434, 9.188, 19.462], [3.764, 3.847, 22.129], [2.596, 7.174, 16.361], [2.627, 3.512, 18.317], [9.188, 8.901, 17.909], [-0.075, 9.09, 21.638], [7.896, 2.093, 21.832], [1.177, 2.094, 23.224], [2.322, 7.344, 23.653], [-0.396, 5.534, 19.425], [8.869, 9.156, 14.6], [-0.199, 7.6, 14.916], [1.972, 4.655, 16.686], [6.524, 9.148, 17.703], [1.811, 2.098, 16.584], [7.526, 7.915, 15.673], [1.756, 2.07, 13.63], [0.637, 6.39, 16.304], [4.073, 5.551, 16.1], [4.086, 2.007, 17.966], [-0.298, 6.314, 13.129], [8.051, 0.192, 18.006], [7.817, 7.297, 17.853], [8.575, 0.301, 15.898], [0.657, 5.201, 14.66], [4.536, 9.897, 11.884], [6.5, 0.546, 19.462], [-0.034, 1.057, 16.233], [9.428, 5.785, 17.493], [8.191, 7.905, 12.718], [6.379, 6.478, 12.796]]}, "run_times": ["melt and quench of 2 cells with the learned potential PET-MAD, 64 runs (165 atoms): 2,137 to 4,841 s each on 4 vCPUs (AMD EPYC, Intel Xeon).", "r²SCAN relaxation, 127 runs (165 atoms): 140 to 736 s each on 16 vCPUs (AMD EPYC, Intel Xeon).", "HSE06 single point, 4 runs (165 atoms): 404 to 910 s each on 16 vCPUs (AMD EPYC, Intel Xeon)."]}